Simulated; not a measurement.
{"formula": "TmCd", "space_group": "Pm-3m", "property": "sound speeds, the Debye temperature, and rough estimates of the thermal conductivity", "method": {"name": "Christoffel's equation for sound, starting from the crystal as relaxed in r²SCAN+rVV10", "program": "dft", "run_in": "r²SCAN+rVV10", "by_quantity": ["Debye temperature, longitudinal speed of sound, transverse speed of sound: r²SCAN+rVV10, from the elastic constants"], "in_general": "The elastic constants, from strained cells in the ground state's own method, give the speeds and the Debye temperature. Cahill's model gives the conductivity of a glass, and Slack's formula a rough one for the crystal, with no scattering calculated and the anharmonicity guessed from Poisson's ratio. In our test on 51 measured crystals, with r²SCAN's elastic constants, Slack's was typically off by a factor of 2.6, either way. The ground state's own program gives the stresses. Our own scripts fit the elastic constants to them, and apply the published formulas.", "caveats": ["Our PAW files hold the 4f electrons of Tm in the core, as those of a trivalent ion, so its 4f moments and levels are left out unless a method treats that shell by name."]}, "structure": {"cell": {"a": 3.647}, "sites": [["Tm", "1a", 0, 0, 0], ["Cd", "1b", 0.5, 0.5, 0.5]], "relaxed_in": "r²SCAN+rVV10", "starting_structure": "a measured one from the Crystallography Open Database"}, "values": {"longitudinal_sound_speed_of_a_polycrystal_in_km/s": 3.45, "shear_sound_speed_of_a_polycrystal_in_km/s": 1.88, "Debye_mean_of_the_sound_speeds_in_km/s": 2.04, "highest_sound_speed_in_any_direction_in_km/s": 3.84, "lowest_sound_speed_in_any_direction_in_km/s": 1.32, "acoustic_impedance_of_a_polycrystal_in_MRayl": 33.3, "Debye_temperature_from_the_elastic_constants_in_K": 210, "least_lattice_thermal_conductivity_at_300_K_by_Cahill's_model_in_W/(m_K)": 0.46, "lattice_thermal_conductivity_at_300_K_by_Slack's_formula_in_W/(m_K)": null}, "notes_on_the_results": {"notes": ["Sound, from the elastic constants by the DFT code's r²SCAN+rVV10: in a polycrystal 3.45 km/s lengthwise and 1.88 in shear, from a bulk modulus of 69.6 GPa, a shear modulus of 34.0 GPa and a density of 9.63 g/cm³. Its acoustic impedance is 33.3 MRayl.", "The three waves' speeds in km/s are 3.09, 2.37 and 2.37 along a. Over all directions they range from 1.32 to 3.84.", "Debye temperature: 210 K, from a mean speed of 2.04 km/s, which is over the single crystal's directions and weights the slowest waves most.", "Cahill's model gives 0.46 W/(m K) at 300 K for the conductivity that its lattice would have as a glass, which is roughly the least that it could have.", "In r²SCAN+rVV10 it is a metal, whose electrons carry and scatter heat, so Slack's estimate is left out."]}, "run_times": {"this_calculation": ["r²SCAN+rVV10 relaxation in a fixed cell for the elastic constants, 2 runs (2 atoms, 22×22×22 k-mesh, 1 step): 10 s each on 16 vCPUs (AMD EPYC)."]}}